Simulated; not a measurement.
{"formula": "Rb3Ti3O(PO4)3(P2O7)", "space_group": "Pca2_1", "property": "a calculation that gave no result", "of": "a U for most anions' p and metals' d shells, and the gap", "method": {"name": "ACBN0, starting from the crystal as relaxed in r²SCAN", "program": "The DFT code for the ground state", "in_general": "ACBN0 gives most anions' p shells and most metals' filled or filling d shells a U, from their Hartree–Fock energy, self-consistently in PBEsol without spin–orbit coupling. Its orbitals aren't orthogonalised, which can change gaps by 1 eV. A magnet starts from its ground state's order, and its orbitals' states aren't searched. On 67 crystals, four magnetic, our tests missed measured gaps by 0.5 eV on average, and by up to 2.4. Our own scripts read the gaps from them."}, "notes": ["Its times may leave out other runs that it had begun."], "structure": {"cell": {"a": 18.358, "b": 6.316, "c": 14.847}, "sites": [["Rb", "4a", 0.1486, 0.1321, 0], ["Rb", "4a", 0.1534, 0.1291, 0.5536], ["Rb", "4a", 0.176, 0.1513, 0.2785], ["Ti", "4a", 0.0444, 0.7439, 0.1528], ["Ti", "4a", 0.0514, 0.7441, 0.3897], ["Ti", "4a", 0.1476, 0.7524, 0.7811], ["P", "4a", 0.0025, 0.2457, 0.4204], ["P", "4a", 0.0101, 0.755, 0.6236], ["P", "4a", 0.1024, 0.2547, 0.7775], ["P", "4a", 0.2225, 0.641, 0.1284], ["P", "4a", 0.2269, 0.6437, 0.4373], ["O", "4a", 0.0164, 0.7587, 0.0198], ["O", "4a", 0.0285, 0.759, 0.5236], ["O", "4a", 0.0358, 0.4407, 0.1469], ["O", "4a", 0.0393, 0.0562, 0.1481], ["O", "4a", 0.0487, 0.4408, 0.3974], ["O", "4a", 0.0509, 0.0558, 0.3958], ["O", "4a", 0.0537, 0.2527, 0.8612], ["O", "4a", 0.0593, 0.2512, 0.6895], ["O", "4a", 0.067, 0.7594, 0.8627], ["O", "4a", 0.0705, 0.7481, 0.2696], ["O", "4a", 0.0818, 0.762, 0.6781], ["O", "4a", 0.1477, 0.7469, 0.117], ["O", "4a", 0.1509, 0.4527, 0.7795], ["O", "4a", 0.1546, 0.0645, 0.7805], ["O", "4a", 0.1556, 0.755, 0.4124], ["O", "4a", 0.2112, 0.7593, 0.8881], ["O", "4a", 0.2219, 0.4058, 0.1316], ["O", "4a", 0.2277, 0.4089, 0.4316], ["O", "4a", 0.2341, 0.7237, 0.5405], ["O", "4a", 0.2358, 0.7554, 0.7039]], "relaxed_in": "r²SCAN", "starting_structure": "a measured one from the Crystallography Open Database"}, "notes_on_the_results": {"notes": ["For this cell Octopus would need more memory than a run is given here."]}}